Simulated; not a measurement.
{"formula": "GaN", "crystal": "GaN", "space_group": "P6_3mc", "property": "how much a point defect lowers the lattice thermal conductivity", "of": {"defect": "Cr on Ga's site", "site": "2b (0.3333, 0.6667, 0)", "charge": 0, "unpaired_electrons": 3, "guest's_distance_from_that_site_in_r²SCAN_Å": 0.07, "masses_amu": {"Cr": 52.0, "Ga": 69.7}, "1e20_per_cm3_as_percent_of_the_atoms": 0.11}, "series": ["Defects on Ga's site in GaN, at a charge of 0, as scatterers of heat", "Cr on Ga's site in GaN, at each charge, as a scatterer of heat", "Cr on Ga's site in different crystals, at a charge of 0, as a scatterer of heat"], "method": {"programs": "VASP 6.6.1 for the forces, phono3py 4.13 for three-phonon scattering and the Boltzmann equation, FourPhonon 1.3 for four-phonon scattering, and our own scripts for the sum over the three lowest branches, isotope scattering (by Tamura's formula), relaxations, force constants and T-matrix", "steps": ["The defect's spin and starting structure were taken from a separate search of ours in VASP, among several structures. By that search's energies in r²SCAN, set against HSE06's band edges, this is its stable charge for Fermi levels from 2.37 to 3.21 eV above the valence-band top, in a gap of 3.21 eV.", "It was relaxed in r²SCAN in supercells of 72 and 192 sites, and from r²SCAN's structure in HSE06 and in PBEsol in 72, each at that method's own lattice constants, with its spin held. Since one k-point can distort a defect in the small supercell, r²SCAN relaxed it there with 3 symmetric ones, and the force that one alone then leaves was taken out of the other two methods' relaxations. Its distances and stretching constants are given for the large supercell in r²SCAN, and for the small one in the other two. ", "In each of those, force constants were calculated for the guest and its first neighbours, and for any far-moved or spin-bearing atoms and their neighbours, by moves of ±0.02 Å, with symmetry used for equivalent atoms. In r²SCAN's small supercell that was done for the nearest 18 atoms, out to about the second neighbours, and every method takes the outer ones' part from there. HSE06 and PBEsol take the change from the small supercell to the large one from r²SCAN. Further out, to about 9 Å, the change in the force constants comes from the defect's strain and the pure crystal's third-order constants.", "Each phonon's rate of scattering is the T-matrix's, which holds to all orders for one defect in an endless crystal (after Mingo and others, 2010). It's averaged over the defect's orientations, multiplied by the concentration, and added to the phonon's other rates. A rate that is given for a frequency is a weighted mean over the phonons within about 12% of it, each scaled to it as the fourth power (or within about 20% and as the square, for the pure crystal's). So near a sharp resonance it can be far from the rate at that very frequency. Mass and bonds interfere, so their separate parts don't add up to the whole. A resonance here is a frequency at which one scattering channel's phase shift rises through an odd multiple of π/2, where that channel scatters as strongly as it can. It may be sharp or very broad, and is counted only if the shift goes on by at least 0.1π before it falls back. The shifts are found with the crystal's spectrum smoothed over about 0.2% of its highest frequency, so a resonance that needs a sharper feature of that spectrum, such as a flat band's edge, isn't counted. In 200 tests on coarser grids of frequencies and wavevectors, 96% gave the same result within 3%. In the others the lowest resonance moved by up to 60%, or was found on only one grid.", "The pure crystal was relaxed in each method, at 0 K and with no thermal expansion. HSE06's was relaxed in r²SCAN with the hybrid's change in the forces and stress added, as found in a supercell of 72 atoms.", "Its harmonic force constants come from moving each atom by ±0.02 Å, in r²SCAN in a supercell of 192 atoms. HSE06's and PBEsol's are those, plus the method's own difference from r²SCAN in 72 atoms. Each supercell has one k-point, away from Γ, and a cutoff of 420 eV. The dipoles' long-range part has VASP's Born charges in PBEsol, and the electronic permittivity in r²SCAN from our DFT code. It's multiplied by 1.05 in HSE06 and 0.91 in PBEsol, as fitted to their distant force constants.", "Its third- and fourth-order constants were fitted to the forces in small, randomly shaken supercells, in r²SCAN and in PBEsol. HSE06 has no fit of its own. It takes r²SCAN's, with the third order multiplied by 0.99, the ratio of the two methods' cubic forces in one shaken supercell.", "The conductivity is the lattice's alone, with three-phonon, four-phonon and natural isotope scattering, and is a mean over directions unless one is named. Relaxation times were summed over a mesh of 10,935 wavevectors, except in the three lowest branches, which our own script summed over 6,000 distinct ones that crowd towards Γ. There the three- and four-phonon rates are interpolated, with the three-phonon ones near Γ calculated on meshes two and four times as fine. For longer waves than were calculated, both are taken to fall as the square of the frequency. What the full solution of the Boltzmann equation adds to the relaxation times' result was taken from a mesh of 2,025 wavevectors, and the tunnelling between branches was added."], "known_error": "This method missed our pass mark against measurements at 300 K. For 11 impurities that give few free carriers, r²SCAN's added thermal resistivity is typically off by a factor of 1.6, either way, where the mark was 1.5. The worst three are off by 2.5 to 3, and the conductivity itself typically by 22%. Of 21 pairs of their samples that differ clearly, 15 are in the right order. A twelfth impurity gave no result. The change in the force constants is cut off beyond the nearest atoms, in every method alike. Against r²SCAN's own forces for a frozen sound wave, on ten dopants, that put the bonds' part of the scattering off by about 10% in the middle of the acoustic band, and by a typical factor of 1.5 (2.7 at worst) at the lowest frequencies tested, either way. Against published calculations of 12 defects, r²SCAN's added resistivity is within 40% for nine. For three shallow dopants it's about two to four times smaller than theirs, which we haven't explained."}, "results": {"r²SCAN": {"mean_conductivity_at_300_K_W_per_m_K": {"pure": 236, "1e17 per cm³": 236, "1e18 per cm³": 233, "1e19 per cm³": 207, "1e20 per cm³": 125, "1e21 per cm³": 40.6}, "defects_per_cm3_that_lower_it_by": {"a tenth": 7.7e+18, "half": 1.2e+20}, "with_1e20_defects_per_cm3": {"fall_at_300_K_percent": 47, "added_thermal_resistivity_at_300_K_m_K_per_kW": 3.8, "conductivity_at_300_K_with_part_of_the_scattering_W_per_m_K": {"the change of mass alone": 209, "the change of the bonds alone": 125}, "other_conductivities_W_per_m_K": {"across c, at 300 K": {"pure": 234, "with_defects": 118}, "along c, at 300 K": {"pure": 241, "with_defects": 139}, "at 200 K": {"pure": 388, "with_defects": 165}, "at 400 K": {"pure": 169, "with_defects": 101}, "at 600 K": {"pure": 106, "with_defects": 72.9}, "with boundaries that limit free paths to 20 nm, at 300 K": {"pure": 21.3, "with_defects": 18.8}, "with boundaries that limit free paths to 100 nm, at 300 K": {"pure": 61.5, "with_defects": 45.3}, "with boundaries that limit free paths to 1000 nm, at 300 K": {"pure": 147, "with_defects": 83.1}}, "below_which_half_of_the_heat_is_carried_by_relaxation_times_at_300_K": {"frequency_THz": {"pure": 3.5}, "free_path_nm": {"pure": 350}}, "mean_scattering_rates_of_phonons_at_300_K_per_ns": {"1 THz": {"by_their_mass_alone": 0.0029, "in_the_pure_crystal": 1.3}, "1.5 THz": {"by_their_mass_alone": 0.015}, "2 THz": {"by_their_mass_alone": 0.049, "in_the_pure_crystal": 3.9}, "3 THz": {"by_their_mass_alone": 0.28, "in_the_pure_crystal": 12}, "4 THz": {"by_their_mass_alone": 1.3, "in_the_pure_crystal": 30}, "6 THz": {"by_their_mass_alone": 9.9, "in_the_pure_crystal": 27}}}, "lowest_resonance": "none up to 8 THz, below which over 90% of the pure crystal's heat is carried", "the_guest's_neighbours": [{"to": "1 N", "distance_Å": 1.96, "stretching_constant_eV_per_Å2": 9.6}, {"to": "1 N", "distance_Å": 1.97, "stretching_constant_eV_per_Å2": 8.7}, {"to": "2 N", "distance_Å": 1.97, "stretching_constant_eV_per_Å2": 7.3}], "Ga's_neighbours_in_the_pure_crystal": [{"to": "4 N", "distance_Å": 1.95, "stretching_constant_eV_per_Å2": 8.2}], "principal_stiffnesses_against_moving_that_atom_alone_eV_per_Å2": {"Cr": [16.5, 16.8, 20.3], "Ga in the pure crystal": [18.7, 19.2, 19.2]}}, "HSE06": {"mean_conductivity_at_300_K_W_per_m_K": {"pure": 234, "1e17 per cm³": 234, "1e18 per cm³": 231, "1e19 per cm³": 209, "1e20 per cm³": 130, "1e21 per cm³": 43.5}, "defects_per_cm3_that_lower_it_by": {"a tenth": 9.2e+18, "half": 1.3e+20}, "with_1e20_defects_per_cm3": {"fall_at_300_K_percent": 45, "added_thermal_resistivity_at_300_K_m_K_per_kW": 3.4, "conductivity_at_300_K_with_part_of_the_scattering_W_per_m_K": {"the change of mass alone": 210, "the change of the bonds alone": 130}, "other_conductivities_W_per_m_K": {"across c, at 300 K": {"pure": 235, "with_defects": 124}, "along c, at 300 K": {"pure": 234, "with_defects": 142}, "at 200 K": {"pure": 390, "with_defects": 175}, "at 400 K": {"pure": 167, "with_defects": 104}, "at 600 K": {"pure": 104, "with_defects": 74.1}, "with boundaries that limit free paths to 20 nm, at 300 K": {"pure": 21.5, "with_defects": 19.0}, "with boundaries that limit free paths to 100 nm, at 300 K": {"pure": 60.9, "with_defects": 45.6}, "with boundaries that limit free paths to 1000 nm, at 300 K": {"pure": 144, "with_defects": 84.2}}, "below_which_half_of_the_heat_is_carried_by_relaxation_times_at_300_K": {"frequency_THz": {"pure": 3.4}, "free_path_nm": {"pure": 370}}, "mean_scattering_rates_of_phonons_at_300_K_per_ns": {"1 THz": {"by_their_mass_alone": 0.0028, "in_the_pure_crystal": 1.2}, "1.5 THz": {"by_their_mass_alone": 0.014, "in_the_pure_crystal": 2.1}, "2 THz": {"by_their_mass_alone": 0.046, "in_the_pure_crystal": 3.9}, "3 THz": {"by_their_mass_alone": 0.26, "in_the_pure_crystal": 12}, "4 THz": {"by_their_mass_alone": 1.2, "in_the_pure_crystal": 30}, "6 THz": {"by_their_mass_alone": 9.6, "in_the_pure_crystal": 29}}}, "lowest_resonance": "none up to 8 THz, below which over 90% of the pure crystal's heat is carried", "the_guest's_neighbours": [{"to": "3 N", "distance_Å": 1.95, "stretching_constant_eV_per_Å2": 9.0}, {"to": "1 N", "distance_Å": 2.0}], "Ga's_neighbours_in_the_pure_crystal": [{"to": "3 N", "distance_Å": 1.94, "stretching_constant_eV_per_Å2": 8.1}, {"to": "1 N", "distance_Å": 1.95, "stretching_constant_eV_per_Å2": 7.6}], "principal_stiffnesses_against_moving_that_atom_alone_eV_per_Å2": {"Cr": [16.2, 17.2, 20.9], "Ga in the pure crystal": [18.4, 19.4, 19.4]}}, "PBEsol": {"mean_conductivity_at_300_K_W_per_m_K": {"pure": 221, "1e17 per cm³": 220, "1e18 per cm³": 215, "1e19 per cm³": 183, "1e20 per cm³": 101, "1e21 per cm³": 30.5}, "defects_per_cm3_that_lower_it_by": {"a tenth": 4.8e+18, "half": 7.8e+19}, "with_1e20_defects_per_cm3": {"fall_at_300_K_percent": 54, "added_thermal_resistivity_at_300_K_m_K_per_kW": 5.4, "conductivity_at_300_K_with_part_of_the_scattering_W_per_m_K": {"the change of mass alone": 197, "the change of the bonds alone": 99.8}, "other_conductivities_W_per_m_K": {"across c, at 300 K": {"pure": 220, "with_defects": 94.8}, "along c, at 300 K": {"pure": 223, "with_defects": 112}, "at 200 K": {"pure": 367, "with_defects": 129}, "at 400 K": {"pure": 157, "with_defects": 82.7}, "at 600 K": {"pure": 97.0, "with_defects": 60.5}, "with boundaries that limit free paths to 20 nm, at 300 K": {"pure": 20.6, "with_defects": 17.5}, "with boundaries that limit free paths to 100 nm, at 300 K": {"pure": 58.6, "with_defects": 39.8}, "with boundaries that limit free paths to 1000 nm, at 300 K": {"pure": 138, "with_defects": 68.4}}, "below_which_half_of_the_heat_is_carried_by_relaxation_times_at_300_K": {"frequency_THz": {"pure": 3.4}, "free_path_nm": {"pure": 350}}, "mean_scattering_rates_of_phonons_at_300_K_per_ns": {"1 THz": {"by_their_mass_alone": 0.0031, "in_the_pure_crystal": 1.3}, "1.5 THz": {"by_their_mass_alone": 0.016, "in_the_pure_crystal": 2.4}, "2 THz": {"by_their_mass_alone": 0.053, "in_the_pure_crystal": 4.1}, "3 THz": {"by_their_mass_alone": 0.31, "in_the_pure_crystal": 13}, "4 THz": {"by_their_mass_alone": 1.5, "in_the_pure_crystal": 33}, "6 THz": {"by_their_mass_alone": 10, "in_the_pure_crystal": 29}}}, "lowest_resonance": {"frequency_THz": 3.1}, "the_guest's_neighbours": [{"to": "2 N", "distance_Å": 1.94}, {"to": "2 N", "distance_Å": 1.95}], "Ga's_neighbours_in_the_pure_crystal": [{"to": "4 N", "distance_Å": 1.95, "stretching_constant_eV_per_Å2": 7.9}], "principal_stiffnesses_against_moving_that_atom_alone_eV_per_Å2": {"Cr": [14.7, 15.0, 19.3], "Ga in the pure crystal": [17.7, 18.4, 18.4]}}}, "structure": {"host": {"cell_in_Å": {"r²SCAN": {"a": 3.189, "c": 5.193}, "HSE06": {"a": 3.184, "c": 5.18}, "PBEsol": {"a": 3.181, "c": 5.182}}, "sites_in_r²SCAN": [["Ga", "2b", 0.3333, 0.6667, 0.0], ["N", "2b", 0.3333, 0.6667, 0.3768]], "starting_structure": "a calculated one from the Materials Project"}, "the_guest's_place_in_r²SCAN_as_fractions_of_the_cell": [0.347, 0.674, 0.989], "nearby_atoms_in_r²SCAN_in_Å_from_the_guest_with_x_along_a_and_y_in_the_plane_of_a_and_b": [["Cr", 0.0, 0.0, 0.0], ["N", -1.62, -0.94, -0.58], ["N", -0.02, -0.02, 1.97], ["N", 1.59, -1.0, -0.58], ["N", -0.07, 1.89, -0.58], ["Ga", 1.57, -0.96, -2.54], ["Ga", -0.04, 1.84, -2.54], ["N", -0.03, -0.02, -3.16], ["Ga", -1.63, -0.94, -2.54], ["Ga", 3.17, -0.03, 0.06], ["Ga", 1.56, 2.76, 0.06], ["Ga", 1.56, -0.95, 2.64], ["Ga", -0.04, 1.82, 2.64], ["Ga", -3.21, -0.01, 0.06], ["Ga", -1.65, 2.77, 0.06], ["Ga", -1.61, -2.78, 0.06], ["Ga", 1.57, -2.82, 0.06], ["Ga", -1.62, -0.94, 2.63]]}, "notes": {"on all the methods": ["These values are for this defect alone, spread at random, with no clusters or precipitates. The higher concentrations may be far more than the crystal can dissolve.", "Scattering by the defect's spin, or by its hopping between equivalent distortions, is left out.", "Spin–orbit coupling is left out.", "In r²SCAN, the added resistivity at 1e20 per cm³ changes by 1.3% without the finest mesh of wavevectors, by relaxation times, and by 0.79% if the second neighbours' own force constants come from the strain alone.", "In the small supercell, one k-point leaves a force of up to 0.22 eV/Å in r²SCAN on the structure that was relaxed with several. So the defect feels its periodic images strongly there, and the other methods' differences from r²SCAN are less sure.", "The pure crystal's own force constants and scattering rates were calculated once beforehand, in 599 core-hours, which the runs below leave out."], "on HSE06": ["Force constants that should be equal differ from their mean by up to 1.10 eV/Å², or 5.7% of a host atom's stiffness, so they are rough."], "on PBEsol": ["Force constants that should be equal differ from their mean by up to 0.62 eV/Å², or 3.4% of a host atom's stiffness, so they are rough.", "Its highest filled level lies only 0.32 eV below the lowest empty one of that spin. The force constants are sensitive to that gap, and phonons may also scatter by exciting the electrons, which is left out."]}, "run_times": ["r²SCAN relaxation in VASP, 8 runs (72 to 192 atoms): 890 to 4,570 s each on 32 vCPUs (AMD EPYC, Intel Xeon).", "r²SCAN relaxation in VASP (72 atoms): 739 s on 16 vCPUs (AMD EPYC).", "r²SCAN force constants in VASP, 18 runs (72 atoms): 1,122 to 2,682 s each on 16 vCPUs (AMD EPYC, Intel Xeon).", "the change in the force constants, and the supercell's stability, 7 runs: 1 to 2 s each on 4 vCPUs (AMD EPYC, Intel Xeon).", "r²SCAN force constants in VASP, 4 runs (192 atoms): 9,834 to 13,045 s each on 32 vCPUs (AMD EPYC).", "the T-matrix, and the Boltzmann equation in phono3py, 3 runs: 245 to 268 s each on 16 vCPUs (AMD EPYC).", "the scattering's phase shifts, for any resonances, 3 runs: 55 to 84 s each on 16 vCPUs (AMD EPYC).", "HSE06 relaxation in VASP, 2 runs (72 atoms): 1,886 to 3,735 s each on 32 vCPUs (Intel Xeon).", "HSE06 single point, with the orbitals' phases, in VASP (72 atoms): 1,597 s on 32 vCPUs (AMD EPYC).", "HSE06 force constants in VASP, 5 runs (72 atoms): 8,898 to 14,249 s each on 32 vCPUs (AMD EPYC, Intel Xeon).", "PBEsol relaxation in VASP (72 atoms): 684 s on 16 vCPUs (AMD EPYC).", "PBEsol force constants in VASP, 2 runs (72 atoms): 950 to 2,699 s each on 16 vCPUs (AMD EPYC)."]}